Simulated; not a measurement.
{"formula": "Zr6CrIn2", "space_group": "P-62m", "property": "magnetic ground state among collinear orders", "method": {"name": "r²SCAN", "program": "dft", "known_error": "On metals of V to Ni other than oxides and halides in our tests, it told rightly whether a magnet has a net moment or is an antiferromagnet in 82 of 96, made strong magnets' net moments 14% too large on average, and gave moments to 13 of 22 that have no magnetic order. Its competing phases and elements may have used any of our builds. Put on one zero, their energies agreed within 0.13 meV per atom in nine of ten, but about one magnetic run in fifty ended in another state."}, "notes": ["The moments are spins alone, and a site's is that within a sphere whose radius is about 0.4 of its atom's shortest bond.", "A label such as Zr1 counts that element's sites, in the structure's order.", "r²SCAN puts the magnetic metals Cr, Fe and Co too low in energy beside many of their compounds, so one that has been made can seem unstable, most of all where that element is among its competing phases.", "Plain r²SCAN's moments in the antiferromagnetic metals that we tested were about right where the measured ones are large, but 1 to 2 μB too high where those are about 2 μB or less. Plain r²SCAN also gives moments, small or large, to many metals that have no magnetic order."], "caution": "Some of these results are doubtful; see the notes after them.", "values": {"magnetic_order": "antiferromagnetic", "kind_of_order_is_decided_in_this_method": true, "net_moment_μB_per_formula_unit": 0.0, "site_moments_μB": {"Zr1": [0.59, -0.59, 0.45, -0.45], "Cr": [2.76, -2.76]}, "list_of_orders": [{"order": "the ground state's order (spins opposed in all of the Cr–Cr pairs at 3.48 Å and 2/3 at 8.17 Å)", "energy_meV_per_magnetic_atom": -235}, {"order": "spins opposed in all of the Cr–Cr pairs at 3.48 Å and none at 8.17 Å", "energy_meV_per_magnetic_atom": -110}, {"order": "spins opposed in half of the Cr–Cr pairs at 3.48 Å and 2/3 at 8.17 Å", "energy_meV_per_magnetic_atom": -96}, {"order": "parallel spins on Cr", "energy_meV_per_magnetic_atom": 0}]}, "structure": {"cell": {"a": 8.167, "c": 3.475}, "sites": [["Zr", "3f", 0.3798, 0, 0], ["Zr", "3g", 0.7442, 0, 0.5], ["Cr", "1a", 0, 0, 0], ["In", "2d", "1/3", "2/3", 0.5]], "relaxed_in": "r²SCAN", "starting_structure": "a calculated one from the Alexandria database"}, "ground_state": {"method": "r²SCAN", "program": "dft", "energy_above_hull_meV_per_atom": 84}, "notes_on_the_results": {"notes": ["By their coarse meshes of k-points, the list's energies can be several meV off.", "Spins are opposed in all of the Cr–Cr pairs at 3.48 Å. The spins form alternating (101) layers, 3.1 Å apart.", "This is the lowest state found from 13 collinear starts. The list's distances and energies, per Cr, are from rougher runs with fewer k-points, on one structure close to the final one. With the two compared states relaxed and with the full k-points, this state lies 177 meV per Cr below the state whose large Cr spins are parallel. The list leaves out further states, from +15.5 up."]}}